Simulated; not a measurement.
{"formula": "Ta3O6N", "space_group": "Cm", "property": "band gap", "method": {"name": "HSE06, without phonons or spin–orbit coupling, but for the values that name the coupling", "program": "dft", "known_error": "In our tests on 25 oxides of early transition metals to which it gave 2 to 4 eV, HSE06 missed the measured gap, mostly an edge of absorption, by 0.4 eV on average, and was usually too wide."}, "notes": ["HSE06's band edges were sought on its k-mesh, at points where the ground state's bands lie at or near their edges, and where its own levels pointed to a narrower gap. So a place that symmetry doesn't fix is usually taken from those bands, and is only rough.", "The change that spin–orbit coupling makes to the gap is from HSE06 made self-consistent with it.", "Coordinates of k are in the reciprocal axes of the conventional cell."], "values": {"band_gap_eV": 3.36, "gap_type": "indirect", "valence_top_at": "near k = (0, 0.33, 0)", "conduction_bottom_at": "Γ", "least_direct_gap_eV": 3.73, "least_direct_gap_at": "Γ", "band_gap_with_spin_orbit_eV": 3.34, "least_direct_gap_with_spin_orbit_eV": 3.71}, "structure": {"cell": {"a": 20.724, "b": 3.855, "c": 11.924, "beta": 120}, "sites": [["Ta", "2a", 0, 0, 0], ["Ta", "2a", 0.0238, 0, 0.7457], ["Ta", "2a", 0.1027, 0, 0.3717], ["Ta", "2a", 0.2098, 0, 0.7411], ["Ta", "2a", 0.6284, 0, 0.0036], ["Ta", "2a", 0.7354, 0, 0.3705], ["Ta", "2a", 0.8113, 0, 0.0002], ["Ta", "2a", 0.8391, 0, 0.7391], ["Ta", "2a", 0.9199, 0, 0.373], ["O", "2a", 0.0184, 0, 0.3846], ["O", "2a", 0.0474, 0, 0.1844], ["O", "2a", 0.1269, 0, 0.7587], ["O", "2a", 0.1661, 0, 0.5629], ["O", "2a", 0.2104, 0, 0.37], ["O", "2a", 0.2946, 0, 0.9596], ["O", "2a", 0.3216, 0, 0.7477], ["O", "2a", 0.4187, 0, 0.3721], ["O", "2a", 0.5175, 0, 0.0019], ["O", "2a", 0.5477, 0, 0.7915], ["O", "2a", 0.6287, 0, 0.3742], ["O", "2a", 0.6715, 0, 0.1816], ["O", "2a", 0.7153, 0, 0.9959], ["O", "2a", 0.7904, 0, 0.559], ["O", "2a", 0.8199, 0, 0.3586], ["O", "2a", 0.8718, 0, 0.1776], ["O", "2a", 0.8957, 0, 0.9591], ["O", "2a", 0.9689, 0, 0.5671], ["N", "2a", 0.0923, 0, 0.969], ["N", "2a", 0.7481, 0, 0.7832], ["N", "2a", 0.9438, 0, 0.7915]], "relaxed_in": "r²SCAN", "starting_structure": "a calculated one from the Materials Project"}, "ground_state": {"method": "r²SCAN", "program": "dft", "energy_above_hull_meV_per_atom": 9, "band_gap_eV": 2.51, "band_gap_with_spin_orbit_eV": 2.49, "magnetic_order": "none"}, "run_times": {"this_property": ["HSE06 single point, 2 runs (30 atoms): 25 s (12 k-points) and 46 s (24 k-points) on 16 vCPUs (AMD EPYC).", "HSE06+SOC single point (30 atoms, 12 k-points): 2.4 min on 16 vCPUs (AMD EPYC).", "Together these used 57 vCPU-minutes."]}}